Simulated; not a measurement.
{"formula": "Rb2ZrW3O12", "space_group": "R-3m", "property": "refractive index and optical absorption", "method": {"name": "r²SCAN by independent particles, moved to HSE06's gap, without excitons, local fields, phonons or spin–orbit coupling", "program": "dft", "known_error": "In our tests on 54 crystals with direct gaps over 1.2 eV, it missed the refractive index measured below the gap by 3% on average, while Abbe numbers were about a quarter too high, and absorption near the edge was often only half the measured."}, "notes": ["If p, d or f levels of W form a band edge, spin–orbit coupling mixes them, which can brighten a weak or forbidden transition, though not one that parity forbids, and can shrink the spread between polarisations.", "The onsets share the error of HSE06's gap. In our tests on 25 oxides of early transition metals to which it gave 2 to 4 eV, HSE06 missed the measured gap, mostly an edge of absorption, by 0.4 eV on average, and was usually too wide.", "Coordinates of k are in the reciprocal axes of the conventional cell.", "The remaining notes are on the crystal's structure and ground state.", "The gap in r²SCAN is typically 20 to 30% too narrow, by our tests.", "With spin–orbit coupling a gap in r²SCAN is usually too narrow, so it needn't be nearer the real one than the gap without."], "caution": "The crystal's structure or ground state is in some doubt; see the notes after the results.", "values": {"refractive_index_at_long_wavelengths": 2.12, "electronic_permittivity": 4.48, "refractive_index_at_589_nm": 2.21, "refractive_index_at_589_nm_by_polarisation": {"across c": 2.19, "along c": 2.24}, "birefringence_at_long_wavelengths": 0.051, "birefringence_at_589_nm": 0.053, "abbe_number": 17, "onset_of_direct_absorption_at_1_per_μm_eV": 4.14, "onset_above_band_gap_eV": 0.17, "onset_of_direct_absorption_at_10_per_μm_eV": 4.66, "direct_absorption_at_589_nm_per_μm": 0, "efficiency_of_an_ideal_solar_cell_0.5_μm_thick_by_direct_absorption_percent": 0.0}, "structure": {"cell": {"a": 7.311, "c": 18.292}, "sites": [["Rb", "6c", 0, 0, 0.3689], ["Zr", "3a", 0, 0, 0], ["W", "9d", 0.5, 0, 0.5], ["O", "18h", 0.1229, 0.8771, 0.1835], ["O", "18h", 0.1334, 0.8666, 0.9334]], "relaxed_in": "r²SCAN", "starting_structure": "a calculated one from the Alexandria database"}, "ground_state": {"method": "r²SCAN", "program": "dft", "energy_above_hull_meV_per_atom": 20, "magnetic_order": "none"}, "notes_on_the_results": {"notes": ["Every transition is moved up by 0.98 eV, which makes the least direct gap 4.02 eV, as in HSE06. The band gap in HSE06 is 3.96 eV, and without phonons nothing is absorbed between the two.", "The transition across r²SCAN's least direct gap, at a point near k = (0.36, 0.36, 0), is forbidden or nearly so: its Kane energy 2|p|²/m is under 0.01 eV. The first transition at that point whose mean Kane energy is 1 eV or more lies 0.82 eV higher.", "Some polarisation reaches 1 per μm at 4.12 eV, and at 4.40 eV all of them do, a spread of 0.28 eV. By axis, it is first reached at 4.12 eV across c and 4.40 eV along c.", "Up to 11 eV, the mean ε₂, smoothed by 0.1 eV, has peaks of 13 at 5.2 eV and 2.1 at 7.4 eV.", "Spin–orbit coupling, which is left out, narrows the band gap by 0.21 eV, but hardly changes the least direct one.", "The remaining notes are on the crystal's structure and ground state.", "Another structure of this formula, one built by analogy with a form of Rb₂MnW₃O₁₂, in space group C2, lies 19 meV per atom below the crystal."]}, "run_times": {"this_property": ["HSE06 single point with band energies (18 atoms, 50 k-points, bands at 5 k-points): 50 s on 16 vCPUs (Intel Xeon).", "r²SCAN single point with independent-particle optics (18 atoms, 4×4×4 k-mesh, 151 bands, k·p interpolation between the k-points): 94 s on 4 vCPUs (Intel Xeon).", "r²SCAN single point with independent-particle optics (18 atoms, 4×4×4 k-mesh, 1 k-point for the optics, 50 empty bands): 26 s on 4 vCPUs (Intel Xeon).", "Together these used 21 vCPU-minutes."]}}